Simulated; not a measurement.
{"formula": "BaPtSb2", "space_group": "Cmcm", "property": "relaxed structure and formation energy", "method": {"name": "r²SCAN+rVV10", "program": "our DFT code"}, "notes": ["A learned potential took the relaxation's first steps, and DFT finished it. No distortion of lower symmetry was looked for, except any that an order of spins or orbitals brings, so the crystal may be unstable against one.", "The values with spin–orbit coupling rest on a further run, with no atom moved. All the others leave it out. In our tests on six compounds, our DFT code and VASP differed by 0.01 eV per atom on average in the coupling's effect on the formation energy.", "The hull is built from a list of measured and predicted phases of these elements, in the same method. Most of those were relaxed by a learned potential and then loosely by DFT, which in a few left the potential's cell as it was.", "In our tests the cohesive energies of 22 transition metals missed by 0.4 eV per atom on average, and a compound carries its elements' errors in proportion.", "The states at the Fermi level are averaged over about 0.1 eV.", "A label such as Sb1 counts that element's sites, in the structure's order.", "The formation energy is relative to bcc Ba, fcc Pt and rhombohedral Sb.", "Our list of phases has no other structure of this formula, so none was compared."], "structure": {"cell": {"a": 4.872, "b": 18.356, "c": 4.978}, "sites": [["Ba", "4c", 0, 0.1063, 0.25], ["Pt", "4c", 0, 0.3115, 0.25], ["Sb", "4c", 0, 0.4574, 0.25], ["Sb", "4c", 0, 0.7482, 0.25]], "relaxed_in": "r²SCAN+rVV10", "before_relaxation": {"source": "a calculated one, made by putting other elements into a structure from the Materials Project or the Crystallography Open Database and relaxing it with the learned potential PET-OMat", "space_group": "Cmcm", "cell": {"a": 4.964, "b": 18.818, "c": 4.957}, "sites": [["Ba", "4c", 0, 0.106, 0.25], ["Pt", "4c", 0, 0.3123, 0.25], ["Sb", "4c", 0, 0.4547, 0.25], ["Sb", "4c", 0, 0.7496, 0.25]]}}, "values": {"formation_energy_eV_per_atom": -0.947, "energy_above_hull_meV_per_atom": 0, "cohesive_energy_eV_per_atom": 4.43, "band_gap_eV": 0.0, "states_at_fermi_level_per_eV_per_atom": 0.32, "unenhanced_sommerfeld_coefficient_mJ_per_K2_per_mol_of_atoms": 0.76, "density_g_per_cm3": 8.59, "volume_Å3_per_atom": 27.83, "magnetic_order": "none", "formation_energy_with_spin_orbit_eV_per_atom": -0.931, "band_gap_with_spin_orbit_eV": 0.0, "states_at_fermi_level_with_spin_orbit_per_eV_per_atom": 0.33, "dimensions_of_bonding": 3, "is_polar": false, "nearest_neighbours_Å": {"Pt–Sb": 2.68, "Ba–Sb": 3.57}, "neighbours": {"Ba": "10 Sb at 3.57 to 3.67 Å and 5 Pt (1 at 3.77 and 4 at 3.80 Å)", "Pt": "5 Sb (1 at 2.68, 2 at 2.70 and 2 at 2.72 Å) and 5 Ba (1 at 3.77 and 4 at 3.80 Å)", "Sb1": "1 Pt at 2.68 Å, 2 Sb at 2.94 Å and 6 Ba (2 at 3.66 and 4 at 3.67 Å)", "Sb2": "4 Pt (2 at 2.70 and 2 at 2.72 Å), 4 Sb at 3.48 Å and 4 Ba (2 at 3.57 and 2 at 3.65 Å)"}, "lowest_mixture_of_other_formulas": [{"formula": "BaPt4Sb6", "space_group": "C2/c", "share_of_atoms": 0.589, "formation_energy_eV_per_atom": -0.71, "structure_is_by_analogy": true}, {"formula": "Ba5Sb4", "space_group": "Cmce", "share_of_atoms": 0.321, "formation_energy_eV_per_atom": -1.316, "structure_is_from": "the Materials Project"}, {"formula": "BaPt2Sb2", "space_group": "C2/m", "share_of_atoms": 0.089, "formation_energy_eV_per_atom": -0.894, "structure_is_from": "our own calculations"}], "energy_above_that_mixture_meV_per_atom": -26}, "notes_on_the_results": {"notes": ["The relaxed crystal is itself among the listed phases, one built by analogy with a form of BaPdSb₂.", "No moments survive from a start with parallel spins."], "on_the_method": {"known_error": "On compounds with a large volume per atom in our tests, it missed measured formation enthalpies by 0.06 eV per atom and volumes by 1.7% on average. Its competing phases and elements may have used any of our builds. Put on one zero, their energies agreed within 0.13 meV per atom in nine of ten, but about one magnetic run in fifty ended in another state."}}, "run_times": {"relaxation_and_ground_state": ["The learned potential PET-MAD, first guess at the structure, which DFT may not use (8 atoms): 12 s on 4 vCPUs (AMD EPYC).", "Our DFT code, r²SCAN+rVV10 single point, 2 runs (8 atoms): 9 s (189 k-points, light settings) and 16 s (48 k-points, spin-polarised) on 4 vCPUs (AMD EPYC).", "Our DFT code, r²SCAN+rVV10 single point, 2 runs (8 atoms): 5 s (189 k-points, spin-polarised, light settings) and 9 s (400 k-points) on 16 vCPUs (AMD EPYC).", "Our DFT code, r²SCAN+rVV10 relaxation, 2 runs (8 atoms, 5 steps): 11 s (160 k-points) and 14 s (400 k-points) on 16 vCPUs (AMD EPYC).", "Our DFT code, r²SCAN+rVV10 single point with band energies (8 atoms, 216 k-points, bands at 202 k-points): 11 s on 16 vCPUs (AMD EPYC).", "Our DFT code, r²SCAN+rVV10 single point with density of states (8 atoms, 100 k-points, 800-point k-mesh for the density of states): 9 s on 16 vCPUs (AMD EPYC).", "Our DFT code, r²SCAN+rVV10+SOC single point with density of states (8 atoms, 100 k-points, 800-point k-mesh for the density of states): 29 s on 16 vCPUs (AMD EPYC).", "Together these used 26 vCPU-minutes."]}}